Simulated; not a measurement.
{"formula": "Na2CO3", "space_group": "C2/m", "property": "phonon spectrum", "method": {"name": "harmonic phonons by finite displacements in r²SCAN", "program": "Our DFT code for the forces and phonopy 4.13 for the interpolation, with our own scripts for the force constants and sums", "known_error": "In our tests of r²SCAN, 11 of 136 crystals with a measured structure had an imaginary mode, and in 7 crystals whose lowest mode was at 20i to 73i cm⁻¹, VASP's lay within 9 cm⁻¹ of it."}, "notes": ["The force constants are from frozen waves at 6 distinct wavevectors, on a superlattice that is at least 10 Å across.", "The LO–TO splitting is from Born charges and ε∞ found by perturbation theory in our DFT code with r²SCAN.", "The optical frequencies at Γ are without the shift of the longitudinal modes.", "The zone's boundary is listed only where a wave doubles the cell.", "The dispersion's lines are in the reciprocal axes of the conventional cell, and run from Γ up to the wave that doubles the primitive cell. A point with * is interpolated, which is least sure for the lowest branches, and can make a real mode imaginary. At ζ = 0 the longitudinal modes have their shift for that direction.", "A negative frequency is an imaginary one.", "Wavevectors q are in the reciprocal axes of the conventional cell.", "The remaining notes are on the crystal's structure and ground state.", "The gap in r²SCAN is typically 20 to 30% too narrow, by our tests."], "caution": "Some of these results are doubtful; see the notes after them.", "values": {"has_imaginary_modes": true, "most_imaginary_frequency_cm-1": -72, "most_imaginary_at": "q = (0, 0, 1/2)", "highest_frequency_cm-1": 1569, "optical_frequencies_at_gamma_cm-1": [-56, -20, 124, 126, 133, 134, 138, 146, 149, 166, 176, 178, 191, 214, 222, 234, 238, 242, 258, 264, 296, 690, 692, 699, 700, 866, 874, 1099, 1099, 1434, 1442, 1446, 1457], "highest_longitudinal_frequency_at_gamma_cm-1": 1569, "frequencies_at_zone_boundary_cm-1": {"q = (0, 0, 1/2)": [-72, -70, 66, 83, 96, 97, 121, 127, 135, 135, 158, 166, 177, 178, 190, 196, 197, 201, 239, 242, 248, 259, 318, 318, 689, 693, 697, 702, 872, 876, 1099, 1099, 1425, 1451, 1458, 1468], "q = (1, 0, 0)": [-44, 58, 91, 96, 97, 105, 122, 124, 154, 157, 165, 166, 169, 173, 181, 191, 203, 215, 242, 244, 249, 267, 274, 316, 686, 692, 702, 707, 869, 873, 1096, 1096, 1410, 1468, 1493, 1530], "q = (1, 0, 1/2)": [-9, 73, 81, 88, 104, 107, 139, 141, 144, 146, 149, 164, 173, 184, 194, 204, 211, 230, 234, 242, 242, 254, 282, 298, 689, 690, 701, 706, 867, 875, 1096, 1096, 1422, 1453, 1490, 1535], "q = (1/2, 1/2, 0)": [11, 54, 90, 96, 113, 119, 133, 134, 149, 155, 158, 175, 178, 180, 201, 205, 210, 220, 227, 237, 243, 264, 278, 303, 694, 695, 698, 704, 867, 873, 1094, 1096, 1438, 1448, 1467, 1554], "q = (1/2, 1/2, 1/2)": [52, 70, 98, 101, 116, 118, 130, 132, 142, 152, 161, 161, 173, 184, 196, 208, 223, 226, 231, 247, 248, 262, 285, 288, 694, 694, 698, 703, 867, 873, 1095, 1095, 1439, 1451, 1488, 1514]}, "dispersion_cm-1": {"(ζ, 0, 0)": {"ζ = 0": [-56, -20, 0, 0, 0, 124, 126, 134, 136, 138, 146, 149, 173, 178, 191, 201, 214, 222, 234, 238, 258, 264, 290, 326, 690, 692, 700, 700, 868, 874, 1099, 1099, 1434, 1442, 1457, 1535], "ζ = 5/12*": [-60, 47, 48, 66, 97, 119, 126, 128, 132, 134, 151, 153, 160, 179, 188, 204, 210, 221, 229, 242, 260, 265, 285, 321, 688, 693, 699, 705, 868, 874, 1097, 1099, 1418, 1458, 1470, 1534], "ζ = 1/2*": [-59, 54, 58, 74, 111, 115, 124, 127, 134, 135, 153, 155, 162, 177, 187, 200, 211, 220, 230, 242, 261, 265, 283, 319, 687, 693, 699, 705, 868, 873, 1096, 1098, 1416, 1461, 1475, 1534], "ζ = 1": [-44, 58, 91, 96, 97, 105, 122, 124, 154, 157, 165, 166, 169, 173, 181, 191, 203, 215, 242, 244, 249, 267, 274, 316, 686, 692, 702, 707, 869, 873, 1096, 1096, 1410, 1468, 1493, 1530]}, "(0, ζ, 0)": {"ζ = 0": [-55, -20, 0, 0, 0, 126, 128, 133, 134, 146, 149, 166, 176, 178, 178, 191, 214, 222, 234, 241, 242, 258, 296, 328, 691, 692, 699, 700, 866, 874, 1099, 1099, 1434, 1446, 1457, 1562], "ζ = 1/2*": [26, 60, 95, 102, 104, 118, 130, 132, 152, 162, 163, 173, 178, 181, 194, 199, 207, 223, 224, 241, 251, 263, 276, 299, 692, 693, 700, 705, 867, 873, 1094, 1096, 1446, 1456, 1463, 1544], "ζ = 1": [-44, 58, 91, 96, 97, 105, 122, 124, 154, 157, 165, 166, 169, 173, 181, 191, 203, 215, 242, 244, 249, 267, 274, 316, 686, 692, 702, 707, 869, 873, 1096, 1096, 1410, 1468, 1493, 1530]}, "(0, 0, ζ)": {"ζ = 0": [-56, -20, 0, 0, 0, 124, 126, 134, 138, 146, 149, 162, 166, 177, 178, 191, 214, 234, 237, 238, 242, 264, 296, 335, 690, 692, 699, 700, 874, 874, 1099, 1099, 1434, 1442, 1457, 1467], "ζ = 1/4*": [-65, -49, 36, 47, 70, 114, 125, 129, 134, 139, 157, 166, 169, 178, 186, 192, 207, 215, 238, 243, 243, 262, 304, 330, 689, 693, 698, 701, 873, 875, 1099, 1099, 1428, 1447, 1458, 1468], "ζ = 1/2": [-72, -70, 66, 83, 96, 97, 121, 127, 135, 135, 158, 166, 177, 178, 190, 196, 197, 201, 239, 242, 248, 259, 318, 318, 689, 693, 697, 702, 872, 876, 1099, 1099, 1425, 1451, 1458, 1468]}}, "density_of_states": {"bin_width_cm-1": 100, "percent_of_modes": [9, 33, 21, 2, 0, 0, 8, 3, 6, 0, 5, 0, 0, 0, 9, 2], "percent_imaginary": 1.5}, "mean_frequency_cm-1": null, "zero_point_energy_meV_per_atom": null, "vibrational_entropy_J_per_K_mol_atoms": null, "isochoric_heat_capacity_J_per_K_mol_atoms": null}, "measured": ["The measured heat capacity is 18.72 J/(K·mol of atoms), at 298 K (quoted by the CRC Handbook of Chemistry and Physics, 2000).", "The measured standard entropy is 22.5 J/(K·mol of atoms), at 298 K (quoted by the CRC Handbook of Chemistry and Physics, 2000).", "A measured heat capacity is at constant pressure, and so tends to lie above one at constant volume. It also includes any share of the spins and of the conduction electrons.", "A measured entropy includes any share of the spins and of the conduction electrons, and what expansion adds, which a value at a fixed volume leaves out.", "Measured on Na2CO3 (C2/m): highest zone-centre phonon 1425 cm⁻¹ (film, 80 K, infrared absorption)."], "structure": {"cell": {"a": 8.813, "b": 5.276, "c": 5.949, "beta": 103.11}, "sites": [["Na", "2a", 0, 0, 0], ["Na", "2c", 0, 0, 0.5], ["Na", "4i", 0.3312, 0, 0.2603], ["C", "4i", 0.3361, 0, 0.7504], ["O", "4i", 0.2125, 0, 0.8312], ["O", "8j", 0.1017, 0.2892, 0.2914]], "relaxed_in": "r²SCAN", "starting_structure": "a calculated one from the Materials Project"}, "ground_state": {"method": "r²SCAN", "program": "our DFT code", "energy_above_hull_meV_per_atom": 0, "magnetic_order": "none"}, "notes_on_the_results": {"notes": ["There are imaginary modes at 4 of the 6 wavevectors that were calculated. The lowest calculated mode is 72i cm⁻¹ at q = (0, 0, 1/2). It has 82% of its kinetic energy on O and 16% on Na. O moves furthest. So the crystal would distort at 0 K, unless zero-point motion prevents it. Heat can make such a structure stable, which harmonic phonons can't show.", "The sums over the modes don't count as values, since they need every mode to be real. With every imaginary mode, which is 1.5% of all, taken as a real one of the same size, the sums over the zone give a mean frequency of 464 cm⁻¹, a zero-point energy of 86.4 meV per atom, and at 298 K an entropy of 22.9 and a heat capacity of 17.4 J/(K·mol of atoms). The lowest gap in the spectrum runs from 335 to 686 cm⁻¹."]}, "run_times": {"this_property": ["Our DFT code, r²SCAN single point, 27 runs (12 atoms, 120 k-points): 10 to 16 s each on 4 vCPUs (AMD EPYC), summing to 6.0 min.", "Our DFT code, r²SCAN single point, 74 runs (24 atoms, 60 k-points): 5 to 17 s each on 16 vCPUs (AMD EPYC), summing to 11 min.", "Our DFT code, r²SCAN DFPT permittivity and Born charges with their ground state (12 atoms, 72 k-points, further k-points of its own for the field's response): 7 s on 16 vCPUs (AMD EPYC).", "phonopy, phonon spectrum and thermal properties from given force constants (12 atoms): 4 s on 4 vCPUs (AMD EPYC).", "phonopy, phonon density of states from given force constants (12 atoms): 3 s on 4 vCPUs (AMD EPYC).", "phonopy, phonon dispersion from given force constants (12 atoms): 2 s on 4 vCPUs (AMD EPYC).", "Together these used 3.4 vCPU-hours."]}}